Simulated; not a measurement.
{"formula": "WSe2", "space_group": "P6_3/mmc", "property": "point defect", "of": {"defect": "C on Se's site"}, "method": {"name": "HSE06 supercell at one k-point, with the atoms relaxed from where r²SCAN+rVV10 left them after a search in PBEsol, and corrected for its size, with r²SCAN+rVV10's changes of energy in a larger supercell of 114 atoms", "program": "VASP 6.6.1, with our DFT code for the band gap and the permittivities, and pydefect 0.10.1 for the correction", "known_error": "This sort of defect wasn't checked systematically, but donors' levels deeper than 0.1 eV were 0.3 eV from measured ones on average, and anion vacancies' 0.5 eV; those tests had no larger supercell and no relaxation in the hybrid. This method failed a later check on impurities of many sorts, though it would have passed without the cases in Ge. It missed 11 of 52 measured levels, and we allowed at most a fifth. With each missed one put at a band edge, it was off by 17% of the gap on average, and a guess of mid-gap by 24%. That leaves out 54 more, which it hadn't settled or hadn't been run for. Of the 33 in hosts other than Ge it missed 2, and was off by 9%, against that guess's 24%."}, "notes": ["Charges from 0 to −2 were calculated, in a supercell of 54 atoms whose images lie 9.9 Å apart. There, at one mean-value k-point, away from Γ, VASP relaxed nine defect structures with PBEsol, and then, with r²SCAN+rVV10, the best at each charge that the defect held. A relaxation stops, often at its first step in the second functional, once it is predicted to gain under 4 meV more in the first or 8 meV in the second, and that gain is counted. One that runs out of steps may have up to 50 meV left. The size correction (after Kumagai and Oba) uses a static permittivity of 6.4 to 14.6 by axis.", "Only the nearest neighbours are listed, so longer bonds may be left out.", "The remaining notes are on the crystal's structure and ground state.", "The gap in r²SCAN+rVV10 is typically 20 to 30% too narrow, by our tests."], "values": {"host_band_gap_eV": 1.52, "stable_charges": [0, -1], "further_charges_may_be_stable": true, "transition_levels": [{"charges": "0/-1", "above_valence_band_eV": 0.88, "below_conduction_band_eV": 0.64}], "capture_of_a_carrier": {"charge_before": -1, "captures": "hole", "zero_phonon_line_eV": 0.88, "relaxation_energy_eV": 0.06, "mean_phonon_energy_meV": null, "huang_rhys_factor": null, "classical_barrier_to_nonradiative_capture_eV": null, "emission_peak_if_radiative_eV": 0.83, "emission_width_at_300_K_eV": 0.13}}, "structure": {"cell": {"a": 3.3, "c": 13.149}, "sites": [["W", "2c", "1/3", "2/3", 0.25], ["Se", "4f", "1/3", "2/3", 0.6233]], "relaxed_in": "r²SCAN+rVV10", "starting_structure": "a measured one from the Crystallography Open Database"}, "ground_state": {"method": "r²SCAN+rVV10", "program": "our DFT code", "energy_above_hull_meV_per_atom": 0, "magnetic_order": "none"}, "notes_on_the_results": {"notes": ["VASP then relaxed the perfect cell and three of the defect's structures in HSE06, on the same lattice but without dispersion forces. The perfect cell's atoms moved by up to 0.02 Å, which gained 0.13 eV, and the defect's structures were given the same moves beforehand. The valence-band top is the perfect cell's highest level, moved by r²SCAN's step from its k-point to the true top. The gap of 1.52 eV is HSE06's by our DFT code on r²SCAN's structure, plus the 0.02 eV by which relaxing widened it at the cell's k-point. These values leave out spin–orbit coupling, which narrows the ground state's gap by 0.08 eV.", "With r²SCAN+rVV10, VASP also relaxed the states that are stable or nearly so in a larger supercell, of 114 atoms whose images lie 14.4 Å apart, and corrected them likewise. That changed their energies by +0.03 eV at 0 and −0.05 eV at −1. HSE06 wasn't run in that cell, and its energies at those charges are given the same changes.", "As the Fermi level rises through the gap, the defect's charge goes from 0 to −1. (0/−1) lies 0.88 eV above the valence-band top and 0.64 eV below the conduction-band bottom. No positive state was found to be stable in the gap.", "Counting from the valence-band top, the study from r²SCAN+rVV10's energies, in HSE06's gap of 1.50 eV on r²SCAN's structure, has (0/−1) at 0.80 eV.", "At a charge of −1, with one unpaired electron and 55% of the atoms' spin on one C and two W, it has 3 W at 2.03 Å, where Se had 3 W at 2.52 Å, and lies 0.7 Å off the site. At a charge of 0, it has 3 W at 2.02 Å, where Se had 3 W at 2.52 Å, and lies 0.8 Å off the site.", "The defect's own relaxation in HSE06 gained 0.00 eV at 0, 0.00 eV at −1 and 0.01 eV at −2.", "At a charge of −1 the defect can capture a hole from the valence-band top, which frees 0.88 eV. The atoms then move, by 1.1 amu^½ Å in mass-weighted distance, and give 0.06 eV to phonons, so the emission peaks at 0.83 eV. They relax too little within the cell for the phonons' energy to be told from noise, but by a classical estimate the band is 0.13 eV wide at half its height at 300 K. As it came, that energy is 48 meV, for a Huang–Rhys factor of 1.2, which is only for information. The two states' parabolas cross 3.0 eV up, which is the classical barrier to capture without light. Any error in HSE06's gap passes into these energies. With so little relaxation the barrier can't be told from noise either. In our one test, HSE06 put the emission of C in GaN 0.6 eV too low.", "No run was made at a positive charge, since the search stops where PBEsol shows no level of the defect's own for more holes, so such a state isn't ruled out.", "The functionals r²SCAN+rVV10, HSE06 and DD-RSH-CAM agree that this defect can turn negative (an acceptor level), and that it is stable at a charge of 0 and −1. A level counts here however deep it is, and needn't dope the crystal. Further charges may be stable in each. The one level that can be compared is (0/−1): r²SCAN+rVV10, HSE06 and DD-RSH-CAM put it 53%, 58% and 61% of the way up their gaps, and differ by 8% of the gap. These results aren't independent: each hybrid starts from r²SCAN+rVV10's structures and spins and tries no other charge, and r²SCAN+rVV10 takes HSE06's band edges.", "Across a series of dopants on Se's site in this crystal, r²SCAN+rVV10 and HSE06 mostly agree on the trend of the levels that both give as values. Among 6 dopants, 19 pairs of those levels have the same charges and lie at least 5% of the gap apart in some functional, and both put 18 of these pairs in the same order. That leaves out any level that one of them doesn't settle, on which they may agree less. On whether a dopant can turn positive, negative, both or neither anywhere in the gap, they agree for 8 of the 8 whose stable charges both give. DD-RSH-CAM has too few of those levels to be compared."]}, "run_times": {"this_property": ["Our DFT code, r²SCAN single point, 2 runs (6 atoms): 4 s (363 k-points) and 6 s (98 k-points) on 4 vCPUs.", "Our DFT code, r²SCAN single point with band energies, 3 runs (6 atoms): from 4 s (98 k-points, bands at 27 k-points) to 15 s (243 k-points, bands at 4 k-points) on 4 vCPUs, summing to 28 s.", "Our DFT code, HSE06 single point with band energies (6 atoms, 128 k-points, bands at 3 k-points): 21 s on 16 vCPUs (AMD EPYC).", "Our DFT code, r²SCAN DFPT Γ-point phonons, permittivity and Born charges with their ground state (6 atoms, 128 k-points, further k-points of its own for the field's response): 44 s on 4 vCPUs (AMD EPYC 9R45).", "pydefect, finite-size charge corrections, 10 runs: 2 to 4 s each on 4 vCPUs, summing to 23 s.", "Its runs, timed or not, include those on the perfect crystal, and the semilocal search for the defect's structures."]}}